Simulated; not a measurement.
{"fragment": "O2", "formula": "O2", "covered_by": "O*, 6 in the cell, or 5.9 a nm²", "face": "Ru(0001)", "about": "Part of a network of reactions for the thermal atomic layer deposition of Ru on itself. The slab was cut from the crystal at rev-vdW-DF2's lattice (a = 2.711, c = 4.276 Å), and is 6.4 Å thick, with its lowest 50% of atoms held. In rev-vdW-DF2's tests of this slab with Cl, CO and an adatom, a finer k-mesh than the energies' moved an energy of adsorption by up to 0.01 eV (0.5%), a wider cell (where the site was the same) by 0.01 eV (0.6%), and more held layers by 0.07 eV (3.3%), where the percentages are of those energies' mean size.", "method": "Plane-wave PAW DFT in our DFT code. rev-vdW-DF2 made the structures and vibrations, from starts that learned potentials proposed, and r²SCAN+rVV10, optB88-vdW and RPBE are single points on those structures. optB88-vdW is close kin to rev-vdW-DF2, so their agreement shows little. RPBE has no dispersion, so it binds large fragments too weakly, to the slab and to each other. A star marks what is adsorbed. Energies are electronic, with no zero-point energy unless they say so. PET-MAD ran with D3 dispersion. The slab is Ru64, with its lowest 32 atoms held, in a cell of 1.02 nm² by 22.5 Å, with a dipole correction. Its k-mesh is 2×2 shifted for structures and 3×3 shifted for energies, which are extrapolated from a Gaussian smearing of 0.2 eV. Each energy had a search for lower electronic states. rev-vdW-DF2's also tested for a magnet, and the other methods have spin only where it found one. In a bond or a structure the slab's atoms are marked (s) and the layer's (l), and z is from the slab's highest atom under the layer alone. Atoms count as bonded within 1.22 times the sum of their covalent radii plus 0.1 Å, and hollows of different stacking aren't told apart. Wavenumbers are with the slab held still, so by the reduced mass the stretch of a bond to one of its atoms is too low, by up to about half where that atom is much the lighter. The layer is held still too, so the stretch of a heavy atom's bond to one of its light atoms can be several times too low. The layer's copies are spectators, and whatever the equation names is added to them. Every structure has that same count, which stay whole on the slab but are arranged anew, and its energy is taken against the layer alone, as its own search arranged it, which needn't be the lowest way. What is added can squeeze the spectators into the rest of a small cell, which can cost more than on a wide face at this coverage. Only a metal atom that is added, bare or in a complex, may bond to spectators, and not if one of its ligands is their like. Any other bond to one counts as another species, and so as another step. Whether such a layer would form, or last at a process's temperature, isn't tested here.", "the_layer_alone_in_rev-vdW-DF2": {"copies_by_their_bonds": {"O to 3 Ru": 6}}, "known_errors": ["Against 9 binding energies of H, O and small molecules on Ru, Rh and Ir, derived from measurements, the mean absolute error was 0.33 eV (29% of the mean size) in rev-vdW-DF2, 0.49 (43%) in r²SCAN+rVV10, 0.33 (29%) in optB88-vdW and 0.29 (25%) in RPBE. In rev-vdW-DF2, all of them were too strong. RPBE's error is mostly that of NH₃ and two alkanes, which it binds too weakly or not at all. In rev-vdW-DF2, 7 differences between them of over 0.2 eV (0.61 on average) were 25% off, and 100% had the right sign. So rev-vdW-DF2 missed our pass mark (0.2 eV and 25%, with differences under 50% off and 85% right in sign). Trends between faces are barely tested. No measured case had a halogen, a precursor or a large ligand, or was on Mo or a compound.", "That check is of clean faces. Among spectators only two values were checked, water's binding among O on Ru and CO's barrier to burning among O on Rh (with 0.44 of a layer, against the measured 0.5), and the mean absolute error was 0.18 eV (20% of the mean size) in rev-vdW-DF2, 0.33 (37%) in r²SCAN+rVV10, 0.18 (21%) in optB88-vdW and 0.27 (30%) in RPBE. These are too few for a pass.", "A lower arrangement may exist. A fragment that is no step's reactant has seldom had such a start.", "Of 161 random states and tops on covered faces, a search twice as long from another seed found one lower by over 0.1 eV for 29 (18%), by 1.12 eV at most, and only a higher one for 25. It found one for 1 of the 2 that had none.", "In 14 random cases with no spin in the narrower cells, VASP's r²SCAN+rVV10 gave the saddles' heights over their two ends within 0.008 eV of this program's on average (1.0% of their mean size), and 0.04 eV at worst."], "search": "The learned potential PET-MAD relaxed 56 starts, and then 32 changes to the lowest. The starts brought the free molecule down onto the layer or into a hole in it, or took its poses from the clean face, so a lower form may lie behind a barrier. One more had DFT's state on the clean face, held while the spectators settled. Another learned potential relaxed the lowest again. DFT relaxed 5 of the proposed structures.", "reaction": "O2(g) → O2*", "its_energy_eV": {"covered": {"rev-vdW-DF2": -1.96, "r²SCAN+rVV10": -1.92, "optB88-vdW": -1.97, "RPBE": -1.07, "range": "0.90 eV, 52% of their mean size (0.05 eV without RPBE)", "signs": "agree"}}, "in_rev-vdW-DF2": {"bonded": "O to 1 Ru; O to 2 Ru", "bonds_to_the_slab_Å": {"O1–Ru(s)": [1.97], "O2–Ru(s)": [2.09, 2.11]}, "own_bonds_Å": {"O1–O2": 1.46}, "bader_charge_e": -0.8, "bader_charges_e": {"O1": -0.39, "O2": -0.42}, "work_function_eV": {"the_layer_alone": 5.8, "with_it": 6.1}, "wavenumbers_cm-1": "200 223 357 384 485 616", "to_the_nearest_spectators_Å": ["O2–O(l) 2.83", "O2–O(l) 2.84", "O1–O(l) 3.71"], "structure_Å": "O1 0.00 0.00 1.78; O2 1.27 0.70 1.63; Ru(s) -0.52 -0.31 -0.10; Ru(s) 2.16 -0.25 -0.01; Ru(s) 0.92 1.99 -0.01; O(l) -0.49 2.86 1.11; O(l) 2.12 -1.95 1.10; O(l) -3.13 -1.88 1.12"}, "notes": ["So that value says nothing of the layer's effect, and isn't given."], "run_times": ["a search for a fragment's layers with the learned potential PET-MAD (82 atoms): 707 s on 16 vCPUs (AMD EPYC).", "anneals by molecular dynamics, and relaxations with a learned potential, and not DFT (70 atoms): 83 s on one shared H100.", "relaxations with a learned potential, and not DFT, 2 runs (70 to 72 atoms): 1 s each on one shared H100.", "rev-vdW-DF2 relaxation of a slab in our DFT code, 9 runs (70 to 72 atoms): 28 to 108 s each on 16 vCPUs (AMD EPYC).", "rev-vdW-DF2 single point on a slab in our DFT code, with a search for lower electronic states, 3 runs (70 to 72 atoms): 16 to 219 s each on 16 vCPUs (AMD EPYC).", "a search for a fragment's poses with the learned potential PET-MAD (66 atoms): 117 s on 16 vCPUs (AMD EPYC).", "a search for a fragment's poses among spectators with the learned potential PET-MAD, 2 runs (72 atoms): 102 to 154 s each on 16 vCPUs (AMD EPYC, Intel Xeon).", "a search for spectators' places around a held fragment with the learned potential PET-MAD (72 atoms): 39 s on 16 vCPUs (Intel Xeon).", "r²SCAN+rVV10 single point on a slab in our DFT code, with a search for lower electronic states, 2 runs (70 to 72 atoms): 106 to 108 s each on 16 vCPUs (AMD EPYC).", "optB88-vdW single point on a slab in our DFT code, with a search for lower electronic states, 2 runs (70 to 72 atoms): 36 to 38 s each on 16 vCPUs (AMD EPYC).", "RPBE single point on a slab in our DFT code, with a search for lower electronic states, 2 runs (70 to 72 atoms): 24 to 28 s each on 16 vCPUs (AMD EPYC).", "rev-vdW-DF2 force constants of an adsorbate by finite differences in our DFT code (72 atoms): 129 s on 16 vCPUs (AMD EPYC)."]}